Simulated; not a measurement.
{"formula": "BaAg3In4", "space_group": "P4/mmm", "property": "electric field gradients and quadrupole couplings", "method": {"name": "r²SCAN", "program": "dft", "known_error": "In our tests on 74 crystals, 83 quadrupole couplings of various elements lay typically 10% from the measured ones, and within 25% four times in five, though small ones can be far off."}, "notes": ["The gradients are for atoms at rest. Vzz is the tensor's principal value of largest size. A coupling is the size of eQVzz/h, for the isotope's tabulated quadrupole moment Q (Stone, IAEA, INDC(NDS)-0833, 2021). A site's number counts its element's sites in the structure's order.", "Spin–orbit coupling is left out, which can move the gradients at and beside In. In our tests it moved some heavy elements' by next to nothing, and Bi's in Bi₂Se₃ by over half."], "caution": "Some of these results are doubtful; see the notes after them.", "structure": {"cell": {"a": 4.721, "c": 9.255}, "sites": [["Ba", "1a", 0, 0, 0], ["Ag", "1b", 0, 0, 0.5], ["Ag", "2h", 0.5, 0.5, 0.1496], ["In", "4i", 0, 0.5, 0.3263]], "relaxed_in": "r²SCAN", "starting_structure": "a calculated one from the Alexandria database"}, "values": {"sites": {"Ba": {"Vzz_1e21_V_per_m2": 5.33, "asymmetry": 0.0, "isotope": "137Ba", "quadrupole_coupling_size_MHz": 30.4, "highest_NQR_line_MHz": 15.2}, "Ag1": {"Vzz_1e21_V_per_m2": 2.89, "asymmetry": 0.0}, "Ag2": {"Vzz_1e21_V_per_m2": -4.55, "asymmetry": 0.0}, "In": {"Vzz_1e21_V_per_m2": -5.43, "asymmetry": 0.99, "isotope": "115In", "quadrupole_coupling_size_MHz": 101, "highest_NQR_line_MHz": 15.5}}}, "ground_state": {"method": "r²SCAN", "program": "dft", "energy_above_hull_meV_per_atom": 62, "magnetic_order": "none"}, "notes_on_the_results": {"notes": ["By Löwdin's projections, In's p orbital along the axis of Vzz holds 0.77 electrons, and the two across it 0.67 each on average. These counts move charge from anions to cations, so they compare only between sites with like neighbours, and to about 0.03 electron. In our tests an imbalance of under 0.2 electron followed the gradient poorly.", "At Ba, Ag1 and Ag2, a coarser mesh of k-points may change the gradient by up to a quarter, or by 0.04 × 10²¹ V/m² where it is small.", "Where the asymmetry is near 1, Vzz's sign and axis say little."]}, "run_times": {"this_property": ["r²SCAN single point with electric field gradients (8 atoms, 1,960 k-points): 15 s on 16 vCPUs (AMD EPYC).", "r²SCAN single point with electric field gradients (8 atoms, 968 k-points): 26 s on 4 vCPUs (AMD EPYC).", "r²SCAN single point (8 atoms, 432 k-points): 25 s on 4 vCPUs (AMD EPYC).", "Together these used 7.4 vCPU-minutes."]}}